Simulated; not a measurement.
{"formula": "MnHC2O3", "space_group": "P2_1/c", "property": "a calculation that gave no result", "of": {"calculation": "magnetocrystalline anisotropy", "settings": {"functional": "r2SCAN", "self-consistent": false}}, "method": {"name": "magnetocrystalline anisotropy, for the crystal as relaxed in r²SCAN", "program": "dft"}, "notes": ["The remaining notes are on the crystal's structure and ground state.", "r²SCAN can choose the wrong magnetic order, or give one to a crystal that really has none."], "caution": "The crystal's structure or ground state is in some doubt; see the notes after the results.", "structure": {"cell": {"a": 3.365, "b": 10.214, "c": 8.686, "beta": 102.14}, "sites": [["Mn", "4e", 0.2025, 0.1159, 0.4202], ["H", "4e", 0.1407, 0.6422, 0.8314], ["C", "4e", 0.3517, 0.082, 0.9451], ["C", "4e", 0.4439, 0.5491, 0.3935], ["O", "4e", 0.1691, 0.1794, 0.8774], ["O", "4e", 0.2198, 0.5971, 0.9316], ["O", "4e", 0.3791, 0.6092, 0.2641]], "relaxed_in": "r²SCAN", "starting_structure": "a measured one from the Crystallography Open Database"}, "ground_state": {"method": "r²SCAN", "program": "dft", "energy_above_hull_meV_per_atom": 245, "magnetic_order": "antiferromagnetic"}, "notes_on_the_results": {"notes": ["The anisotropy is not settled, since the spins' response to spin–orbit coupling comes out unstable. An unstable response may be the method's fault, or the calculated collinear order may be no minimum.", "The remaining notes are on the crystal's structure and ground state.", "Without a U, the gap in r²SCAN of a compound with moments on an open d shell can be several times too narrow."]}, "run_times": {"this_calculation": ["r²SCAN single point with force-theorem magnetic anisotropy, stopped by an error, 3 runs (56 atoms, 18 k-points, spin-polarised): 93 s to 2.8 min each on 16 vCPUs (AMD EPYC), summing to 6.2 min."]}}